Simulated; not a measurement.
{"formula": "RhIrPt2", "space_group": "P4mm", "property": "plasma frequency and Fermi velocity", "method": {"name": "r²SCAN", "program": "The DFT code and BoltzTraP2 26.3.1", "known_error": "In our tests on 28 metals, its plasma frequencies missed the measured ones by 13% in the median and were mostly too high, most of all in the magnets Fe and FeSn, at 1.7 and 2.6 times the measured."}, "notes": ["BoltzTraP2 interpolated the bands from 767 irreducible k-points. The sums over the Fermi surface are at 300 K, without spin–orbit coupling. The plasma frequency is Drude's, unscreened. All electrons are taken to have one mean free path λ, which isn't calculated. Correlations that make electrons heavier are left out."], "values": {"plasma_frequency_eV": 7.23, "rms_fermi_velocity_1e5_m_per_s": 5.07, "resistivity_times_mean_free_path_1e-16_ohm_m2": 5.21, "lowest_plasma_frequency_eV": 6.37, "highest_plasma_frequency_eV": 7.62, "resistivity_times_mean_free_path_along_best_axis_1e-16_ohm_m2": 4.57, "resistivity_times_mean_free_path_along_worst_axis_1e-16_ohm_m2": 7.23}, "structure": {"cell": {"a": 2.737, "c": 7.813}, "sites": [["Rh", "1a", 0, 0, 0], ["Ir", "1b", 0.5, 0.5, 0.2304], ["Pt", "1a", 0, 0, 0.4812], ["Pt", "1b", 0.5, 0.5, 0.7471]], "relaxed_in": "r²SCAN", "starting_structure": "a calculated one from the Alexandria database"}, "ground_state": {"method": "r²SCAN", "program": "dft", "energy_above_hull_meV_per_atom": 15, "magnetic_order": "none"}, "notes_on_the_results": {"notes": ["The plasma frequency is 7.62 eV in the ab plane and 6.37 along c, with a root mean square of 7.23. On their own k-mesh, these sums have 1.14 states per eV and atom at the Fermi level.", "The resistivity times λ is 4.57 × 10⁻¹⁶ Ω m² in the ab plane and 7.23 along c, with a harmonic mean of 5.21."]}, "run_times": {"this_property": ["r²SCAN single point with band energies, 5 runs (4 atoms, 726 k-points): from 12 s (bands at 126 k-points) to 18 s (bands at 320 k-points) on 4 vCPUs (AMD EPYC), summing to 75 s.", "BoltzTraP2, band interpolation and Boltzmann transport, 3 runs (4 atoms, 12 bands): from 11 s (126 irreducible k-points) to 21 s (767 irreducible k-points) on 4 vCPUs (AMD EPYC), summing to 47 s.", "Together these used 8.1 vCPU-minutes."]}}